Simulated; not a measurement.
{"formula": "Bi4InS7", "space_group": "Cm", "property": "orbital make-up of the electronic states", "method": {"name": "r²SCAN+rVV10, with Löwdin's projections of the states", "program": "our DFT code", "known_error": "In our tests on 61 crystals, our DFT code and VASP agreed within 0.05 eV on a centre and 1 point on a share nine times in ten, but another choice of orbitals often changes a share by 10 to 60% of itself, and typically moves a centre by 0.1 eV, or by 0.3 for an early metal's d and 0.7 for a metal's p."}, "notes": ["Our DFT code projects the states on free atoms' orbitals, made orthogonal by Löwdin's method, and our own script averages over energy, so counts and shares are approximate.", "A shell's centre is the mean energy of the middle 80% of its filled states, over all its element's atoms, and its marks are the means around their 10% and 90% points. Its count includes its share of the bonds, so a formally empty shell has one too.", "Energies are from the Fermi level, and states are counted down to −17 eV. A shell may have gaps between its marks, so its centre is a mean and needn't be a level. Weight in a distant band can pull a mark far out, and the centre too.", "Densities of states are of both spins, and are converged to about 5%, except beside narrow peaks and in dips. Those at the Fermi level are averaged over about 0.1 eV, so beside a steep edge they take in its tail.", "The rest of the states lies in shells that aren't named, such as most elements' outer s, or in no orbital, as between the atoms.", "These states are calculated without spin–orbit coupling, which would split Bi 6p and In 5p."], "caution": "The crystal's structure or ground state is in some doubt; see the notes after the results.", "structure": {"cell": {"a": 13.053, "b": 4.005, "c": 11.845, "beta": 106.65}, "sites": [["Bi", "2a", 0, 0, 0], ["Bi", "2a", 0.1371, 0, 0.4356], ["Bi", "2a", 0.31, 0, 0.1662], ["Bi", "2a", 0.6808, 0, 0.7956], ["In", "2a", 0.8965, 0, 0.5655], ["S", "2a", 0.0381, 0, 0.7762], ["S", "2a", 0.2925, 0, 0.6407], ["S", "2a", 0.3421, 0, 0.9469], ["S", "2a", 0.5211, 0, 0.5226], ["S", "2a", 0.6606, 0, 0.0318], ["S", "2a", 0.7522, 0, 0.3614], ["S", "2a", 0.9603, 0, 0.2151]], "relaxed_in": "r²SCAN+rVV10", "starting_structure": "a calculated one from the Alexandria database"}, "values": {"filled_shells": {"Bi 6s": {"electrons_per_atom": 2.0, "centre_eV": -11.64, "lower_mark_eV": -15.2, "upper_mark_eV": -5.0}, "Bi 6p": {"electrons_per_atom": 2.2, "centre_eV": null, "lower_mark_eV": null, "upper_mark_eV": -2.4}, "In 5s": {"electrons_per_atom": 1.0, "centre_eV": -7.23, "lower_mark_eV": -13.9, "upper_mark_eV": -2.5}, "In 5p": {"electrons_per_atom": 1.5, "centre_eV": null, "lower_mark_eV": null, "upper_mark_eV": -3.4}, "S 3p": {"electrons_per_atom": 4.6, "centre_eV": -4.08, "lower_mark_eV": -6.9, "upper_mark_eV": -2.4}}, "states_at_the_fermi_level_per_eV_per_atom": 0.38, "mean_states_per_eV_per_atom_in_ranges_from_the_fermi_level": {"−1.5 to 0 eV": 0.056, "−0.3 to 0 eV": 0.24, "0 to 0.3 eV": 0.55, "0 to 1.5 eV": 0.56}, "shares_at_the_fermi_level_percent": {"Bi 6p": 53, "S 3p": 21, "In 5s": 11, "In 5p": 1, "Bi 6s": 1, "the rest": 13}, "states_at_the_fermi_level_per_eV_per_atom_of_its_element": {"Bi 6s": 0.01, "Bi 6p": 0.61, "In 5s": 0.49, "In 5p": 0.057, "S 3p": 0.14}}, "ground_state": {"method": "r²SCAN+rVV10", "program": "our DFT code", "energy_above_hull_meV_per_atom": 76, "magnetic_order": "none"}, "notes_on_the_results": {"notes": ["Part of Bi 6p lies far down, among the s bands, which pull its lower mark down to −13.2 eV, and can pull its centre too, which comes out at −5.70 eV, so neither is given as a value.", "Part of In 5p lies far down, among the s bands, which pull its lower mark down to −14.9 eV, and can pull its centre too, which comes out at −8.06 eV, so neither is given as a value.", "Within 1.5 eV of the Fermi level the density of states, per eV and atom and averaged over about 0.1 eV, is highest (0.74) at +1.35 eV. Unaveraged, it is under 0.002, as in a gap or a very light band, from about −1.78 to −0.63 eV.", "The remaining notes are on the crystal's structure and ground state.", "The crystal's relaxation moved far from the starting structure.", "The ground state's Fermi level lies about 0.6 eV above a gap of about 1.1 eV, with 1 electron between them for every 12 atoms."]}, "run_times": {"this_property": ["Our DFT code, r²SCAN+rVV10 single point with density of states (12 atoms, 243 k-points, 1,734-point k-mesh for the density of states): 1.7 min on 16 vCPUs (AMD EPYC)."]}}